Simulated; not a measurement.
{"step": "SiN* → N* + Si*", "face": "Mo(321)", "about": "Part of a survey of atoms and small clusters of C, B, Si and P, some with N or O, which a precursor or co-reactant might leave in the thermal atomic layer deposition of Mo on itself. The slab was cut from the crystal at rev-vdW-DF2's lattice (a = 3.149 Å), and is 8.2 Å thick, with its lowest 45% of atoms held. It has narrow (110) terraces, between close-packed steps. In rev-vdW-DF2's tests of this slab with Cl, CO and an adatom, a finer k-mesh than the energies' moved an energy of adsorption by up to 0.02 eV (0.9%), a wider cell (where the site was the same) by 0.010 eV (0.5%), and more held layers by 0.007 eV (0.4%), where the percentages are of those energies' mean size.", "method": "Plane-wave PAW DFT in our DFT code. rev-vdW-DF2 made the structures and vibrations, from starts that learned potentials proposed, and r²SCAN+rVV10, optB88-vdW and RPBE are single points on those structures. optB88-vdW is close kin to rev-vdW-DF2, so their agreement shows little, and RPBE has no dispersion, so it binds large fragments too weakly. A star marks what is adsorbed. Each fragment is alone in its cell on a clean face, where a film that grows is crowded and rough. Energies are electronic, with no zero-point energy unless they say so. The slab is Mo66, with its lowest 30 atoms held, in a cell of 1.11 nm² by 22.5 Å, with a dipole correction. Its k-mesh is 2×2 shifted for structures and 3×3 for energies, which are extrapolated from a Gaussian smearing of 0.2 eV. Each energy had a search for lower electronic states. rev-vdW-DF2's also tested for a magnet, and the other methods have spin only where it found one. Wavenumbers are with the slab held still, so by the reduced mass the stretch of a bond to one of its atoms is too low, by up to about half where that atom is much the lighter. Reactants and products are each at their lowest found, and apart, from runs that aren't among those timed here. Atoms count as bonded within 1.22 times the sum of their covalent radii plus 0.1 Å, and hollows of different stacking aren't told apart.", "search": "The learned potential PET-MAD began 18 scans and 40 guesses with the bonds half made, and refined the lowest, which it also tried at 24 other places. Another learned potential climbed from 32 copies of the lowest tops. DFT tried 2 of the lowest paths, and a lower one may exist. Moves between sites and conformers are taken to be faster than the step. One calculator jumped between all these structures, which is the likely cause of any warning on its trajectory's energy.", "known_errors": ["Against 15 barriers of small molecules on Ru, Rh, Ir and NiAl, derived from measurements (three are those of functionals that match molecular beams, one of them RPBE), the mean absolute error was 0.41 eV (46% of the mean size) in rev-vdW-DF2, 0.50 (55%) in r²SCAN+rVV10, 0.35 (39%) in optB88-vdW and 0.16 (18%) in RPBE. On average rev-vdW-DF2 put the 7 from the gas 0.56 eV (77%) too low, the 5 splittings on the surface 0.29 eV (31%) too low and the 3 recombinations 0.28 eV (22%) too high. In rev-vdW-DF2, 29 differences between them of over 0.2 eV (0.87 on average) were 58% off, and 86% had the right sign. So rev-vdW-DF2 missed our pass mark (0.2 eV and 25%, with differences under 50% off and 85% right in sign). RPBE met it. Trends between faces are barely tested. No measured case had a halogen, a precursor or a large ligand, or was on Mo or a silicide.", "No measured case had B, Si, P, a bare cluster or a C–C scission, and the error in an energy of formation grows with each atom.", "A random 162 steps were searched again on PET-MAD alone, about three times as hard and from another seed. In rev-vdW-DF2 its top was over 0.1 eV lower (about 14% of a typical barrier) in 24, and that much higher in 11. Only 10 of the lower ones were converged saddles that lead to the products, and those were at most 0.5 eV lower.", "As a test of the program alone, VASP made r²SCAN+rVV10 single points on the same structures for 1099 steps of smaller fragments without spin. Its barriers differed from our DFT code's by a mean 0.004 eV (0.6% of their mean size), and by at most 0.03."], "outcome": "The top is a saddle that was converged on DFT's forces, with a negative curvature along its mode. DFT relaxations from its two sides gave the structures before and after it. Those could stop at 0.05 eV/Å, so either may be a shelf and no true minimum.", "top_above_the_reactants_eV": {"rev-vdW-DF2": 0.37, "r²SCAN+rVV10": 0.44, "optB88-vdW": 0.4, "RPBE": 0.32, "range": "0.12 eV, 31% of their mean size (0.07 eV without RPBE)"}, "reaction_energy_eV": {"rev-vdW-DF2": -0.45, "r²SCAN+rVV10": -0.51, "optB88-vdW": -0.44, "RPBE": -0.59, "range": "0.15 eV, 30% of their mean size (0.07 eV without RPBE)", "signs": "agree"}, "rates": {"about": "By transition-state theory, at kT/h over the highest in free energy of the top and the two sides, with no tunnelling, diffusion or count of equivalent paths. Where two fragments meet, a constant is per site, and is to be multiplied by both coverages. The adsorbate's atoms vibrate harmonically on a rigid slab, with imaginary modes and those under 50 cm⁻¹ raised to that, which understates the entropy of what is loosely bound.", "°C": [200, 300, 400], "forward": {"rev-vdW-DF2_zero_point_change_to_the_top_eV": -0.03, "rev-vdW-DF2_prefactor_over_the_top_at_300_°C_per_s": "4.0e+12", "log10_rate_constant_per_s": {"rev-vdW-DF2": [8.9, 9.6, 10.1], "r²SCAN+rVV10": [8.2, 9.0, 9.6], "optB88-vdW": [8.6, 9.4, 9.9], "RPBE": [9.5, 10.1, 10.5], "range": [1.3, 1.1, 0.9], "range_without_RPBE": [0.7, 0.6, 0.5]}}, "backward": {"rev-vdW-DF2_zero_point_change_to_the_top_eV": -0.02, "rev-vdW-DF2_prefactor_over_the_top_at_300_°C_per_s": "4.9e+12", "log10_rate_constant_per_s": {"rev-vdW-DF2": [4.1, 5.6, 6.7], "r²SCAN+rVV10": [2.8, 4.5, 5.8], "optB88-vdW": [3.9, 5.5, 6.6], "RPBE": [3.2, 4.9, 6.1], "range": [1.3, 1.1, 0.9], "range_without_RPBE": [1.3, 1.1, 0.9]}}}, "in_rev-vdW-DF2": {"apart": {"SiN*": "N to 3 Mo; Si to 4 Mo", "N*": "N to 3 Mo", "Si*": "Si to 6 Mo"}, "along_the_path": {"before": {"eV_against_the_top_on_the_structures_mesh": -0.23, "parting_N1–Si2_Å": 1.82, "bonded": "N to 3 Mo; Si to 4 Mo"}, "top": {"eV_against_the_top_on_the_structures_mesh": 0.0, "parting_N1–Si2_Å": 2.38, "bonded": "N to 3 Mo; Si to 6 Mo"}, "after": {"eV_against_the_top_on_the_structures_mesh": -0.05, "parting_N1–Si2_Å": 2.84, "bonded": "N to 3 Mo; Si to 6 Mo"}}, "at_the_top": {"bonds_to_the_slab_Å": {"N1–Mo(s)": [1.95, 1.98, 2.12], "Si2–Mo(s)": [2.54, 2.54, 2.7, 2.76, 3.13, 3.18]}, "own_bonds_Å": {"N1–Si2": 2.38}, "bader_charge_e": -1.35, "bader_charges_e": {"N1": -1.23, "Si2": -0.13}, "work_function_eV": {"clean": 4.45, "with_it": 4.61}, "d_band_centre_of_the_bonded_atoms_when_clean_eV": -0.19, "largest_move_of_a_slab_atom_Å": 0.23, "wavenumbers_cm-1": "70i 233 272 300 399 513", "structure_Å": "N1 0.00 0.00 0.61; Si2 -0.61 2.30 0.73; Mo(s) 0.37 0.76 -1.34; Mo(s) 0.35 -1.83 0.03; Mo(s) -1.91 0.02 0.08; Mo(s) -1.72 2.65 -1.53; Mo(s) -0.73 5.08 -0.70; Mo(s) 1.29 3.21 -0.69; Mo(s) -3.69 1.91 0.06"}}, "run_times": ["a search for a fragment's poses with the learned potential PET-MAD (68 atoms): 64 s on 16 vCPUs (AMD EPYC).", "a search for a step's saddles with the learned potential PET-MAD (68 atoms): 302 s on 16 vCPUs (AMD EPYC).", "rev-vdW-DF2 search for a saddle and its ends in our DFT code, with the learned potential PET-MAD choosing the steps (68 atoms): 845 s on 16 vCPUs (Intel Xeon).", "rev-vdW-DF2 relaxation of a slab in our DFT code (66 atoms): 29 s on 16 vCPUs (AMD EPYC).", "rev-vdW-DF2 single point on a slab in our DFT code, with a search for lower electronic states, 3 runs (66 to 68 atoms): 15 to 350 s each on 16 vCPUs (AMD EPYC).", "r²SCAN+rVV10 single point on a slab in our DFT code, with a search for lower electronic states, 2 runs (66 to 68 atoms): 109 to 130 s each on 16 vCPUs (AMD EPYC).", "optB88-vdW single point on a slab in our DFT code, with a search for lower electronic states, 2 runs (66 to 68 atoms): 31 to 64 s each on 16 vCPUs (AMD EPYC, Intel Xeon).", "RPBE single point on a slab in our DFT code, with a search for lower electronic states, 2 runs (66 to 68 atoms): 29 to 100 s each on 16 vCPUs (AMD EPYC, Intel Xeon).", "searches for saddles and their ends with a learned potential, and not DFT (68 atoms): 5 s on one shared H100.", "rev-vdW-DF2 force constants of an adsorbate by finite differences in our DFT code (68 atoms): 220 s on 16 vCPUs (AMD EPYC)."]}